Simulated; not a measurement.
{"formula": "ScIn2VO6", "space_group": "R3", "property": "refractive index and optical absorption", "method": {"name": "r²SCAN+U by independent particles, moved to HSE06's gap, without excitons, local fields, phonons or spin–orbit coupling", "program": "dft", "known_error": "We have no test on magnets, and in our tests on 54 other crystals with direct gaps over 1.2 eV, it missed the refractive index measured below the gap by 3% on average."}, "notes": ["In a magnet one shift for all transitions is crude, and those within an ion's own shell, which colour many such crystals, are missing.", "Spin–orbit coupling, which is left out, may change the gap and this spectrum.", "The onsets share the error of HSE06's gap. In our tests on seven magnetic oxides of Ti or V, HSE06's gap was 0.9 to 2.2 eV wider than the measured one.", "The remaining notes are on the crystal's structure and ground state.", "In our tests on oxides, the gap in r²SCAN with a U missed measured ones by 0.5 eV on average, and was about as often too wide as too narrow.", "r²SCAN+U can choose the wrong magnetic order, or give one to a crystal that really has none."], "caution": "Some of these results are doubtful; see the notes after them.", "values": {"refractive_index_at_long_wavelengths": 2.06, "electronic_permittivity": 4.23, "refractive_index_at_589_nm": 2.11, "refractive_index_at_589_nm_by_polarisation": {"across c": 2.13, "along c": 2.06}, "birefringence_at_long_wavelengths": 0.062, "birefringence_at_589_nm": 0.07, "abbe_number": null, "onset_of_direct_absorption_at_1_per_μm_eV": 2.89, "onset_above_band_gap_eV": 0.37, "onset_of_direct_absorption_at_10_per_μm_eV": 4.91, "direct_absorption_at_589_nm_per_μm": 0, "efficiency_of_an_ideal_solar_cell_0.5_μm_thick_by_direct_absorption_percent": 4.1}, "structure": {"cell": {"a": 5.355, "c": 14.255}, "sites": [["Sc", "3a", 0, 0, 0], ["In", "3a", 0, 0, 0.2131], ["In", "3a", 0, 0, 0.7173], ["V", "3a", 0, 0, 0.5044], ["O", "9b", 0.015, 0.3774, 0.7698], ["O", "9b", 0.0203, 0.7165, 0.6004]], "relaxed_in": "r²SCAN+U (U = 1 eV on V)", "starting_structure": "a calculated one from the Alexandria database"}, "ground_state": {"method": "r²SCAN+U", "program": "dft", "energy_above_hull_meV_per_atom": 54, "magnetic_order": "antiferromagnetic"}, "notes_on_the_results": {"notes": ["Every transition is moved up by 1.12 eV, which makes the least direct gap 2.65 eV, as in HSE06. The band gap in HSE06 is 2.53 eV, and without phonons nothing is absorbed between the two.", "The transition across r²SCAN+U's least direct gap is forbidden or nearly so: its Kane energy 2|p|²/m is under 0.01 eV. The first transition at that point whose mean Kane energy is 1 eV or more lies 1.91 eV higher.", "The polarisations' onsets lie close together: their spread, from where one reaches 1 per μm to where all do, is 0.05 eV.", "Up to 10 eV, the mean ε₂, smoothed by 0.1 eV, has peaks of 0.22 at 3.0 eV, 2.2 at 5.3 eV and 6.4 at 7.6 eV.", "The mean index rises by 0.0473 from 656 to 486 nm, for an Abbe number of 23.5, which doesn't count, since the crystal absorbs at or near those wavelengths.", "Sunlight (AM1.5G) offers 5.9 mA/cm² above the band gap of 2.53 eV, of which a film 500 nm thick on a mirror, with no reflection at its front, absorbs 2.0 by direct transitions. With only the radiative loss of a perfect absorber with that gap, a film's efficiency would be 4.1%.", "The order of its spins splits polarisations that the given structure makes alike, so the spread of the onsets is unsure, and the birefringence may owe something to that order."]}, "run_times": {"this_property": ["HSE06 single point with band energies (20 atoms, 36 k-points, bands at 9 k-points, spin-polarised): 1.9 min on 16 vCPUs (AMD EPYC).", "r²SCAN+U single point with independent-particle optics (20 atoms, 200 k-points, 160 bands, k·p interpolation between the k-points, spin-polarised): 2.8 min on 16 vCPUs (AMD EPYC).", "r²SCAN+U single point with independent-particle optics (20 atoms, 200 k-points, 1 k-point for the optics, 48 empty bands, spin-polarised): 2.5 min on 16 vCPUs (AMD EPYC).", "Together these used 1.9 vCPU-hours."]}}